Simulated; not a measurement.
{"formula": "ThPoS", "space_group": "Pnma", "property": "spin–orbit splittings at the band edges", "method": {"name": "r²SCAN with spin–orbit coupling", "program": "dft", "known_error": "In our tests on 11 semiconductors with no atom heavier than tellurium, r²SCAN's split-off energies were typically 5% under the measured ones (in Carrier and Wei, arXiv:cond-mat/0403409), while its gaps are usually too narrow, and its spin splittings have had only one test against measurement (Sakano et al., arXiv:1205.3005)."}, "notes": ["The bands, and so the gap, were made self-consistent with spin–orbit coupling, with no atom moved.", "The remaining notes are on the crystal's structure and ground state.", "Nearly all the compounds of Po from which the hull is built are copies of like elements' compounds, so a missing competing phase is likelier than usual.", "Without spin–orbit coupling, the gap in r²SCAN+rVV10 of a compound of Pb, Bi or Po can be far wider than the real one, as it is in PbTe and Bi₂Te₃.", "With spin–orbit coupling a gap in r²SCAN+rVV10 is usually too narrow, so it needn't be nearer the real one than the gap without."], "structure": {"cell": {"a": 7.971, "b": 4.53, "c": 9.123}, "sites": [["Th", "4c", 0.2056, 0.25, 0.1194], ["Po", "4c", 0.4743, 0.25, 0.8372], ["S", "4c", 0.3532, 0.25, 0.4312]], "relaxed_in": "r²SCAN+rVV10", "starting_structure": "a guess, made by putting other elements into another crystal's structure, with its cell estimated from like compounds, by learned potentials and a fit to DFT's volumes"}, "values": {"r²SCAN_gap_without_the_coupling_eV": 0.41, "r²SCAN_gap_with_the_coupling_eV": 0.0}, "ground_state": {"method": "r²SCAN+rVV10", "program": "dft", "energy_above_hull_meV_per_atom": 0, "magnetic_order": "none"}, "notes_on_the_results": {"notes": ["With the coupling any gap is under 0.05 eV in this functional, so there are no band edges to tell of.", "HSE06 with the coupling keeps a gap, of 0.12 eV.", "The remaining notes are on the crystal's structure and ground state.", "Spin–orbit coupling takes the ground state's density of states at the Fermi level from 0.00 to 0.02 per eV per atom."]}, "run_times": {"this_property": ["r²SCAN single point, 2 runs (12 atoms): 22 s (45 k-points) and 41 s (108 k-points) on 4 vCPUs (Intel Xeon).", "r²SCAN single point with band energies (12 atoms, 72 k-points, bands at 102 k-points): 28 s on 16 vCPUs (Intel Xeon).", "r²SCAN single point with band energies, 2 runs (12 atoms, 72 k-points): 32 s (bands at 4 k-points) and 36 s (bands at 7 k-points) on 4 vCPUs (Intel Xeon).", "r²SCAN+SOC single point with band energies (12 atoms, 54 k-points, with a search for the band edges over many further k-points): 9.8 min on 16 vCPUs (Intel Xeon).", "Together these used 2.9 vCPU-hours."]}}